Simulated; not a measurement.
{"formula": "Ti5N2", "space_group": "C2/c", "property": "surface energy and work function", "of": {"face": "(3 0 1)", "termination": "Ti, with Ti3N2 at 0.11 Å beneath it as cut"}, "method": {"name": "r²SCAN on a slab", "program": "dft", "known_error": "In our r²SCAN tests, work functions were 0.2 eV too low on average and up to 0.7 (37 faces of 16 crystals), and five elements' mean surface energies within 21% of measurement; compounds' are untested."}, "notes": ["The surface stress is rough: in our test on one face of a metal, it went from 0.8 to 1.9 N/m with the mesh and the thickness.", "The cut breaks 49.9 Ti–Ti (2.82 to 3.28 Å) and 13.3 Ti–N (2.06 to 2.10 Å) bonds per nm², for the two new faces together.", "The slab is bare and stoichiometric. A learned potential (PET-OMat) chose its cut and starting positions, from which r²SCAN relaxed it. A reconstruction may have been missed, and no other thickness was tried."], "values": {"surface_energy_J_per_m2": 2.62, "work_function_eV": 3.1, "tensile_surface_stress_averaged_over_directions_N_per_m": 1.1, "outer_atoms_move_out_from_slab_middle_A": {"Ti": -0.02}}, "structure": {"cell": {"a": 13.258, "b": 4.987, "c": 5.729, "beta": 104.01}, "sites": [["Ti", "4e", 0, 0.0706, 0.25], ["Ti", "8f", 0.1016, 0.4411, 0.9805], ["Ti", "8f", 0.2062, 0.0654, 0.6342], ["N", "8f", 0.1488, 0.2423, 0.3029]], "relaxed_in": "r²SCAN", "starting_structure": "a calculated one from the Alexandria database", "slab": {"atoms": 98, "thickness_A": 10.7, "surface_cell": {"a": 4.99, "b": 24.11, "gamma": 90.0}}}, "ground_state": {"method": "r²SCAN", "program": "dft", "energy_above_hull_meV_per_atom": 30, "magnetic_order": "none"}, "notes_on_the_results": {"notes": ["Another cut of this face gives 2.66 J/m²."]}, "run_times": {"this_property": ["The learned potential PET-OMat, first guess at the structure, which DFT may not use (14 atoms): 11 s on 4 vCPUs (AMD EPYC).", "The learned potential PET-OMat, screening and relaxations of candidate slabs, 4 runs (at most 112 atoms): from 46 s (1 face) to 3.4 min (18 faces) on 16 vCPUs, summing to 6.0 min.", "r²SCAN relaxation in a fixed cell (28 atoms, 56 k-points, cell with vacuum, 5 steps): 3.9 min on 4 vCPUs (Intel Xeon 6975P-C).", "r²SCAN relaxation in a fixed cell, 4 runs (cell with vacuum): from 36 s (28 atoms, 48 k-points, 6 steps) to 5.2 min (98 atoms, 16 k-points, 10 steps) on 16 vCPUs, summing to 10 min.", "r²SCAN single point, 2 runs (cell with vacuum): 1.9 min (28 atoms, 110 k-points) and 4.0 min (56 atoms, 60 k-points) on 4 vCPUs (AMD EPYC).", "r²SCAN single point, 5 runs: from 25 s (14 atoms, 1,056 k-points) to 4.1 min (98 atoms, 33 k-points, cell with vacuum) on 16 vCPUs, summing to 7.8 min.", "r²SCAN single point, 2 runs: 17 s (14 atoms, 1,210 k-points) and 73 s (28 atoms, 660 k-points) on 16 vCPUs (AMD EPYC).", "Together these used 7.4 vCPU-hours.", "These runs were for 5 cuts of its faces together."]}}